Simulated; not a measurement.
{"step": "Rh(acac)3* → Rh(acac)2* + acac*", "abbreviations": {"acac": "acetylacetonate, C5H7O2"}, "face": "Rh(111)", "about": "Part of a network of reactions for the thermal atomic layer deposition of Rh on itself. The slab was cut from the crystal at rev-vdW-DF2's lattice (a = 3.811 Å), and is 6.6 Å thick, with its lowest 50% of atoms held. In rev-vdW-DF2's tests of this slab with Cl, CO and an adatom, a finer k-mesh than the energies' moved an energy of adsorption by up to 0.01 eV (0.6%), a wider cell (where the site was the same) by 0.04 eV (2.1%), and more held layers by 0.06 eV (3.0%), where the percentages are of those energies' mean size. The clean slab has no moment in rev-vdW-DF2, but r²SCAN+rVV10 has a magnetic state that is 3 meV an atom lower, which isn't used.", "method": "Plane-wave PAW DFT in our DFT code. rev-vdW-DF2 made the structures and vibrations, from starts that learned potentials proposed, and r²SCAN+rVV10, optB88-vdW and RPBE are single points on those structures. optB88-vdW is close kin to rev-vdW-DF2, so their agreement shows little, and RPBE has no dispersion, so it binds large fragments too weakly. A star marks what is adsorbed. Each fragment is alone in its cell on a clean face, where a film that grows is crowded and rough. Energies are electronic, with no zero-point energy unless they say so. The slab is Rh100, with its lowest 50 atoms held, in a cell of 1.57 nm² by 27.5 Å, with a dipole correction. Its k-mesh is 2×2 shifted for structures and 3×3 for energies, which are extrapolated from a Gaussian smearing of 0.2 eV. Each energy had a search for lower electronic states. rev-vdW-DF2's also tested for a magnet, and the other methods have spin only where it found one. Wavenumbers are with the slab held still, so by the reduced mass the stretch of a bond to one of its atoms is too low, by up to about half where that atom is much the lighter. Reactants and products are each at their lowest found, and apart, from runs that aren't among those timed here. For a metal complex that any cycle doses, a whole silane, H2, O2, O3 and N2O, that is only among the forms in which it lands from the gas. Free molecules and solids were relaxed in rev-vdW-DF2 too, in cells and meshes of their own, and each method has one cutoff for them and the slab. Atoms count as bonded within 1.22 times the sum of their covalent radii plus 0.1 Å, and hollows of different stacking aren't told apart.", "search": "The learned potential PET-MAD began 32 scans, and refined the lowest, which it also tried at 24 other places. Another learned potential climbed from 32 copies of the lowest tops. DFT tried 2 of the lowest paths, and a lower one may exist. Moves between sites and conformers are taken to be faster than the step. One calculator jumped between all these structures, which is the likely cause of any warning on its trajectory's energy.", "known_errors": ["Against 15 barriers of small molecules on Ru, Rh, Ir and NiAl, derived from measurements (three are those of functionals that match molecular beams, one of them RPBE), the mean absolute error was 0.41 eV (46% of the mean size) in rev-vdW-DF2, 0.50 (55%) in r²SCAN+rVV10, 0.35 (39%) in optB88-vdW and 0.16 (18%) in RPBE. On average rev-vdW-DF2 put the 7 from the gas 0.56 eV (77%) too low, the 5 splittings on the surface 0.29 eV (31%) too low and the 3 recombinations 0.28 eV (22%) too high. In rev-vdW-DF2, 29 differences between them of over 0.2 eV (0.87 on average) were 58% off, and 86% had the right sign. So rev-vdW-DF2 missed our pass mark (0.2 eV and 25%, with differences under 50% off and 85% right in sign). RPBE met it. Trends between faces are barely tested. No measured case had a halogen, a precursor or a large ligand, or was on Mo or a silicide.", "In all 26 whole reactions that were checked against tabulated enthalpies (of metal halides, carbonyls and RuO₄), all four methods put the way from the gaseous precursor to the film too far uphill, by a mean 1.6 to 1.9 eV a molecule (47% to 57% of the mean size). Their spread doesn't show this error, and how it's shared among the steps is unknown.", "A random 162 steps were searched again on PET-MAD alone, about three times as hard and from another seed. In rev-vdW-DF2 its top was over 0.1 eV lower (about 14% of a typical barrier) in 24, and that much higher in 11. Only 10 of the lower ones were converged saddles that lead to the products, and those were at most 0.5 eV lower.", "As a test of the program alone, VASP made r²SCAN+rVV10 single points on the same structures for 1099 steps of smaller fragments without spin. Its barriers differed from our DFT code's by a mean 0.004 eV (0.6% of their mean size), and by at most 0.03."], "outcome": "On the lowest proposed path DFT couldn't converge this step's saddle, so the barrier is only an estimate, which may be too high or too low. The top is no stationary point: DFT relaxed it with its reacting coordinates held where PET-MAD's path was highest, and with springs on any other bond within the adsorbate that was about to part. ", "reaction_energy_eV": {"rev-vdW-DF2": -1.3, "r²SCAN+rVV10": -1.54, "optB88-vdW": -1.12, "RPBE": -0.33, "range": "1.21 eV, 113% of their mean size (0.42 eV without RPBE)", "signs": "agree"}, "in_rev-vdW-DF2": {"apart": {"Rh(acac)3*": "C to 1 Rh (×5); O to 1 Rh (×3)", "Rh(acac)2*": "Rh to 2 Rh; C to 1 Rh (×5); O to 1 Rh (×3)", "acac*": "C to 1 Rh (×3); O to 2 Rh; O to 1 Rh"}, "at_the_top": {"bonds_to_the_slab_Å": {"Rh1–Rh(s)": [3.11], "C8–Rh(s)": [2.16], "C10–Rh(s)": [2.13], "O15–Rh(s)": [2.04], "C20–Rh(s)": [2.14], "O21–Rh(s)": [2.12, 2.37], "C22–Rh(s)": [2.21], "C24–Rh(s)": [2.18], "O29–Rh(s)": [2.09]}, "own_bonds_Å": {"C2–C6": 1.51, "Rh1–O7": 2.2, "C6–O7": 1.26, "C6–C8": 1.46, "C8–C10": 1.49, "C10–C11": 1.52, "Rh1–O15": 2.08, "C10–O15": 1.39, "C16–C20": 1.52, "C20–O21": 1.37, "C20–C22": 1.48, "C22–C24": 1.45, "C24–C25": 1.51, "Rh1–O29": 2.2, "C24–O29": 1.36, "C30–C34": 1.5, "Rh1–O35": 2.0, "C34–O35": 1.28, "C34–C36": 1.41, "C36–C38": 1.4, "C38–C39": 1.51, "Rh1–O43": 1.99, "C38–O43": 1.29}, "bader_charge_e": -0.87, "bader_charges_e": {"Rh1": 1.12, "C2": 0.01, "C6": 0.84, "O7": -1.06, "C8": -0.12, "C10": 0.44, "C11": 0.02, "O15": -0.96, "C16": 0.02, "C20": 0.5, "O21": -0.97, "C22": -0.08, "C24": 0.53, "C25": 0.03, "O29": -1.0, "C30": 0.02, "C34": 0.74, "O35": -1.04, "C36": -0.05, "C38": 0.72, "C39": 0.02, "O43": -1.04}, "work_function_eV": {"clean": 5.42, "with_it": 4.12}, "d_band_centre_of_the_bonded_atoms_when_clean_eV": -1.77, "moment_of_the_cell_μB": 0.87, "largest_move_of_a_slab_atom_Å": 0.16, "wavenumbers_cm-1": "19i 31 49 60 71 80 85 92 105 111 117 122 129 142 152 165 165 171 175 185 198 203 218 222 226 232 238 241 256 262 285 289 302 306 360 370 375 411 427 434 450 453 483 516 523 532 551 564 618 619 622 646 649 679 764 780 798 817 827 868 895 923 932 935 939 976 978 991 992 997 999 1003 1011 1012 1016 1069 1072 1140 1150 1160 1182 1190 1244 1254 1313 1331 1333 1336 1338 1342 1347 1377 1383 1397 1401 1401 1407 1408 1412 1413 1414 1417 1421 1427 1438 1493 1501 1511 2886 2893 2895 2913 2920 2933 2945 2951 2977 2980 2996 2997 3009 3010 3015 3017 3018 3029 3047 3049 3107"}}, "notes": ["Rh(acac)3* is taken as it lands from the gas, with no full bond from its Rh to the slab. A form with one may be much lower, and may be the one in which it lands on another face.", "Whatever has over nine atoms other than H is in a wider cell than the rest. Each energy is taken against its own cell's clean slab.", "In RPBE the reactant lies above the free molecule at this structure, so that method's rates here mean little."], "doubts": ["Some of these results are doubtful; see the notes after them."], "notes_on_the_results": {"doubts": ["The top has a moment, but r²SCAN+rVV10 would make the whole slab a magnet. So that method ran without spin, and its energy includes rev-vdW-DF2's change with spin, of -0.07 eV."]}, "run_times": ["a search for a fragment's poses with the learned potential PET-MAD (143 atoms): 920 s on 16 vCPUs (AMD EPYC).", "a search for a step's saddles with the learned potential PET-MAD, 2 runs (143 atoms): 3,641 to 5,601 s each on 16 vCPUs (AMD EPYC).", "rev-vdW-DF2 search for a saddle and its ends in our DFT code, with the learned potential PET-MAD choosing the steps (143 atoms): 31,776 s on 16 vCPUs (AMD EPYC).", "rev-vdW-DF2 relaxation of a slab in our DFT code (100 atoms): 59 s on 16 vCPUs (AMD EPYC).", "rev-vdW-DF2 single point on a slab in our DFT code, with a search for lower electronic states, 3 runs (100 to 143 atoms): 39 to 933 s each on 16 vCPUs (AMD EPYC).", "r²SCAN+rVV10 single point on a slab in our DFT code, with a search for lower electronic states, 2 runs (100 to 143 atoms): 298 to 621 s each on 16 vCPUs (AMD EPYC).", "optB88-vdW single point on a slab in our DFT code, with a search for lower electronic states (100 atoms): 86 s on 16 vCPUs (AMD EPYC).", "RPBE single point on a slab in our DFT code, with a search for lower electronic states (100 atoms): 68 s on 16 vCPUs (AMD EPYC).", "searches for saddles and their ends with a learned potential, and not DFT (143 atoms): 24 s on one shared H100.", "rev-vdW-DF2 single point on a slab in our DFT code, with a search for lower electronic states (143 atoms): 475 s on 32 vCPUs (AMD EPYC).", "optB88-vdW single point on a slab in our DFT code, with a search for lower electronic states (143 atoms): 527 s on 32 vCPUs (AMD EPYC).", "RPBE single point on a slab in our DFT code, with a search for lower electronic states (143 atoms): 486 s on 32 vCPUs (AMD EPYC).", "rev-vdW-DF2 force constants of an adsorbate by finite differences in our DFT code, 8 runs (143 atoms): 2,554 to 3,773 s each on 16 vCPUs (AMD EPYC)."]}